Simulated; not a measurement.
{"formula": "Sr6Au2NS", "space_group": "P2_1/c", "property": "plasma frequency and Fermi velocity", "method": {"name": "r²SCAN+rVV10", "program": "The DFT code and BoltzTraP2 26.3.1", "known_error": "In our tests on 28 metals, its plasma frequencies missed the measured ones by 13% in the median and were mostly too high, most of all in the magnets Fe and FeSn, at 1.7 and 2.6 times the measured."}, "notes": ["BoltzTraP2 interpolated the bands from 762 irreducible k-points. The sums over the Fermi surface are at 300 K, without spin–orbit coupling. The plasma frequency is Drude's, unscreened. All electrons are taken to have one mean free path λ, which isn't calculated. Correlations that make electrons heavier are left out."], "values": {"plasma_frequency_eV": 1.72, "rms_fermi_velocity_1e5_m_per_s": 2.36, "resistivity_times_mean_free_path_1e-16_ohm_m2": 41.7, "lowest_plasma_frequency_eV": 1.59, "highest_plasma_frequency_eV": 1.95, "resistivity_times_mean_free_path_along_best_axis_1e-16_ohm_m2": 33.1, "resistivity_times_mean_free_path_along_worst_axis_1e-16_ohm_m2": 48.9}, "structure": {"cell": {"a": 7.248, "b": 7.848, "c": 12.705, "beta": 123.99}, "sites": [["Sr", "4e", 0.1288, 0.0283, 0.2343], ["Sr", "4e", 0.2258, 0.7109, 0.0545], ["Sr", "4e", 0.3467, 0.1783, 0.0514], ["Au", "4e", 0.2871, 0.0854, 0.7505], ["N", "2a", 0, 0, 0], ["S", "2d", 0.5, 0, 0.5]], "relaxed_in": "r²SCAN+rVV10", "starting_structure": "a calculated one from the Alexandria database"}, "ground_state": {"method": "r²SCAN+rVV10", "program": "dft", "energy_above_hull_meV_per_atom": 95, "magnetic_order": "none"}, "notes_on_the_results": {"notes": ["The plasma frequency is 1.95 eV at 3° from the normal to the ab plane, 1.60 along b and 1.59 at 3° from a, with a root mean square of 1.72. On their own k-mesh, these sums have 0.61 states per eV and atom at the Fermi level.", "The resistivity times λ is 33.1 × 10⁻¹⁶ Ω m² at 2° from the normal to the ab plane, 47.0 along b and 48.9 at 2° from a, with a harmonic mean of 41.7."]}, "run_times": {"this_property": ["r²SCAN+rVV10 single point with band energies, 7 runs (20 atoms, 72 k-points): from 21 s (bands at 108 k-points) to 1.8 min (bands at 762 k-points) on 16 vCPUs, summing to 6.0 min.", "BoltzTraP2, band interpolation and Boltzmann transport, 4 runs (20 atoms): from 2 s (10 bands, 44 irreducible k-points) to 3 s (11 bands, 762 irreducible k-points) on 4 vCPUs (AMD EPYC), summing to 9 s.", "Together these used 97 vCPU-minutes."]}}